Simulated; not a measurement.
{"formula": "Cs2CaMnCl6", "space_group": "Fm-3m", "property": "relaxed structure and formation energy", "method": {"name": "r²SCAN+U+rVV10 (U = 1.7 eV on Mn)", "program": "dft", "known_error": "On oxides and halides with a U in our tests, it missed measured formation enthalpies by 0.03 eV per atom and volumes by 2% on average. Its competing phases and elements may have used any of our builds. Put on one zero, their energies agreed within 0.13 meV per atom in nine of ten, but about one magnetic run in fifty ended in another state."}, "notes": ["A learned potential took the relaxation's first steps, and DFT finished it. No distortion of lower symmetry was looked for, except any that an order of spins or orbitals brings, so the crystal may be unstable against one.", "The hull is built from a list of measured and predicted phases of these elements, in the same method. Most of those were relaxed by a learned potential and then loosely by DFT, which in a few left the potential's cell as it was.", "The energies of the metals with a U, and of O₂, F₂ and Cl₂, each have a shift that is fitted to measured formation enthalpies.", "The formation energy is relative to bcc Cs, fcc Ca, Mn's fitted energy and Cl₂'s fitted energy.", "Our list of phases has no other structure of this formula, so none was compared.", "Its gap is called direct or indirect in the zone of the magnetic cell, which is twice as large as the crystal's primitive cell and folds its bands.", "In our tests on five chlorides and bromides, the gap in r²SCAN with a U was up to 1.5 eV too narrow.", "r²SCAN+U+rVV10 can choose the wrong magnetic order, or give one to a crystal that really has none."], "structure": {"cell": {"a": 10.443}, "sites": [["Cs", "8c", 0.25, 0.25, 0.25], ["Ca", "4a", 0, 0, 0], ["Mn", "4b", 0.5, 0.5, 0.5], ["Cl", "24e", 0.2577, 0, 0]], "relaxed_in": "r²SCAN+U+rVV10 (U = 1.7 eV on Mn)", "before_relaxation": {"source": "a calculated one from the Alexandria database", "space_group": "Fm-3m", "cell": {"a": 10.602}, "sites": [["Cs", "8c", 0.25, 0.25, 0.25], ["Ca", "4a", 0, 0, 0], ["Mn", "4b", 0.5, 0.5, 0.5], ["Cl", "24e", 0.2588, 0, 0]]}}, "values": {"formation_energy_eV_per_atom": -2.303, "energy_above_hull_meV_per_atom": 0, "band_gap_eV": 4.86, "gap_is_direct": true, "least_direct_gap_eV": 4.86, "density_g_per_cm3": 3.34, "volume_Å3_per_atom": 28.47, "magnetic_order": "antiferromagnetic", "kind_of_order_is_decided_in_this_method": true, "net_moment_μB_per_formula_unit": 0.0, "dimensions_of_bonding": 3, "is_polar": false, "nearest_neighbours_Å": {"Mn–Cl": 2.53, "Ca–Cl": 2.69, "Cs–Cl": 3.69}, "neighbours": {"Cs": "12 Cl at 3.69 Å [CsCl₁₂ cuboctahedron]", "Ca": "6 Cl at 2.69 Å [CaCl₆ octahedron]", "Mn": "6 Cl at 2.53 Å [MnCl₆ octahedron]", "Cl": "1 Mn at 2.53 Å, 1 Ca at 2.69 Å and 4 Cs at 3.69 Å"}, "lowest_mixture_of_other_formulas": [{"formula": "CsCaCl3", "space_group": "Pm-3m", "share_of_atoms": 0.5, "formation_energy_eV_per_atom": -2.624, "structure_is_from": "the Materials Project"}, {"formula": "CsMnCl3", "space_group": "R-3m", "share_of_atoms": 0.5, "formation_energy_eV_per_atom": -1.982, "structure_is_from": "the Materials Project"}], "energy_above_that_mixture_meV_per_atom": 0}, "notes_on_the_results": {"notes": ["Through its 6 Cl, Ca shares corners with 6 Mn. Through its 6 Cl, Mn shares corners with 6 Ca. That count leaves out Cs.", "The relaxed crystal is itself among the listed phases, one from Alexandria.", "The spins lie 7.4 Å or more apart and hardly couple, so they would be paramagnetic at all but the lowest temperatures.", "Occupations of the d shells' natural orbitals, out of 1 for each spin, with U = 1.7 eV on Mn: Mn, majority 1.00 × 3, 0.99 × 2 and minority 0.09 × 2, 0.03 × 3."]}, "run_times": {"relaxation_and_ground_state": ["The learned potential PET-OMat, first guess at the structure, which DFT may not use (10 atoms): 10 s on 4 vCPUs (AMD EPYC).", "r²SCAN+U+rVV10 single point, 7 runs (spin-polarised): from 9 s (10 atoms, 3×3×3 k-mesh) to 24 s (20 atoms, 16 k-points, light settings) on 4 vCPUs (Intel Xeon), summing to 1.7 min.", "r²SCAN+U+rVV10 single point (20 atoms, 64 k-points, spin-polarised): 10 s on 16 vCPUs (Intel Xeon).", "r²SCAN+U+rVV10 relaxation (10 atoms, 3×3×3 k-mesh, spin-polarised, 4 steps): 17 s on 4 vCPUs (Intel Xeon).", "r²SCAN+U+rVV10 single point with band energies, 2 runs (20 atoms, 64 k-points, spin-polarised): 11 s (bands at 27 k-points) and 27 s (bands at 19 k-points) on 16 vCPUs.", "Together these used 21 vCPU-minutes."]}}